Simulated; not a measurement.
{"formula": "Co5GaAl4", "space_group": "P4/mmm", "property": "Bader charges", "method": {"name": "r²SCAN, with Bader's analysis of the density", "program": "our DFT code", "known_error": "In our tests on over 100 crystals, our DFT code's and VASP's mean charges of an element differed by 0.01 e in the median, and by about 0.3 e at most, in perchlorates, where our DFT code's match a calculation with all the electrons."}, "notes": ["Sites are numbered by element in the order of the structure's list, and are given only where an element's atoms differ by 0.05 e or more.", "A Bader charge is not an oxidation state: in a salt it's usually smaller, and in an alloy it also counts how the atoms share the space.", "Our own script averages the atoms' charges, and gives any maximum of the density on a bond between two like atoms of a non-metal or metalloid to those atoms.", "Electrons between the atoms, as in an electride, count as an atom's unless the density has a maximum there.", "The remaining notes are on the crystal's structure and ground state.", "r²SCAN can give a metal moments that are too large, or that the real one lacks, and can choose the wrong order."], "caution": "The crystal's structure or ground state is in some doubt; see the notes after the results.", "structure": {"cell": {"a": 2.854, "c": 14.05}, "sites": [["Co", "1a", 0, 0, 0], ["Co", "2g", 0, 0, 0.1997], ["Co", "2g", 0, 0, 0.3998], ["Ga", "1d", 0.5, 0.5, 0.5], ["Al", "2h", 0.5, 0.5, 0.0998], ["Al", "2h", 0.5, 0.5, 0.299]], "relaxed_in": "r²SCAN", "starting_structure": "a calculated one from the Open Quantum Materials Database"}, "values": {"mean_charges_e": {"Co": -1.67, "Ga": 0.26, "Al": 2.02}, "charges_of_unlike_sites_e": {"Co1": -2.02, "Co2": -2.03, "Co3": -1.14}, "mean_basin_volumes_Å3": {"Co": 16.6, "Ga": 11.4, "Al": 5.0}}, "ground_state": {"method": "r²SCAN", "program": "our DFT code", "energy_above_hull_meV_per_atom": 0, "magnetic_order": "antiferromagnetic"}, "notes_on_the_results": {"notes": ["The remaining notes are on the crystal's structure and ground state.", "In its magnetic order, a distortion strains the crystal by up to 1.5%, which is averaged out in the structure that is given."]}, "run_times": {"this_property": ["Our DFT code, r²SCAN single point with Bader charges (20 atoms, 392 k-points, spin-polarised): 98 s on 16 vCPUs (AMD EPYC)."]}}